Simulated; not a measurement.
{"title": "Selective deposition: RuO₄ [ruthenium tetroxide] on a layer of the inhibitor Hthd [2,2,6,6-tetramethyl-3,5-heptanedione (enol)] on amorphous SiO₂ with 4.1 OH per nm²", "layer": {"each_molecule_binds_by": "Hthd + OH* → C₁₁H₁₉O₂* + H₂O", "molecules_in_the_full_cell": 2, "molecules_per_nm2": 1.4, "note": "The layer is taken as given here, whether or not it would form and last at a process's temperature."}, "notation": "A star marks what is bound to the surface, and an inhibitor's group is written as its formula in square brackets.", "series": [{"series": "Selective deposition: RuO₄ [ruthenium tetroxide] on a layer of Hthd [2,2,6,6-tetramethyl-3,5-heptanedione (enol)] on each surface", "what_changes": "the surface"}, {"series": "Selective deposition: each precursor on a layer of Hthd [2,2,6,6-tetramethyl-3,5-heptanedione (enol)] on amorphous SiO₂ with 4.1 OH per nm²", "what_changes": "the precursor"}, {"series": "Selective deposition: RuO₄ [ruthenium tetroxide] on a layer of each inhibitor on amorphous SiO₂ with 4.1 OH per nm²", "what_changes": "the inhibitor"}], "method": {"slab": "The slab was cut from a glass that the learned potential PET-MAD-S 1.6 quenched from the melt, and that r²SCAN+rVV10 relaxed to zero stress. Its lower part is held, and the cut bonds there are capped with H or OH. That potential chose which silanols to condense, and annealed the top, and r²SCAN+rVV10 then chose among several forms. Learned potentials proposed the layer's packing. For this record DFT relaxed all but the 34 held atoms of the slab's 161 (Si₂₉C₂₂H₄₈O₆₂), in a periodic cell of 12.05 by 12.04 Å at 91° (1.45 nm²) that is 27.5 Å high. Those atoms and that height are the full layer's.", "dft": "Plane-wave PAW DFT, with a cutoff of 540 eV (around which the plane waves fade out), the Γ point alone, Gaussian smearing of 0.01 eV and a dipole correction. Each gas is one molecule in a box, at the same cutoff. Structures were converged on r²SCAN+rVV10's own forces, to 0.05 eV/Å, or at worst 0.1, unless a doubt says otherwise, by our optimiser, in which a learned potential only chooses the next point. Each energy is then a single point with a search for lower electronic states, magnetic ones included. The values in HSE06-D3(BJ), optB88-vdW and rev-vdW-DF2 are such single points on r²SCAN+rVV10's structures, and not those methods' own minima or saddles.", "search": "The structures were proposed by the potential PET-MAD (PET-MAD-S 1.6, learned from r²SCAN without spin), with D3(BJ) added. For binding, the whole precursor was dropped on the layer from up to 32 starts, and the lowest were briefly annealed with the layer. A reaction's own start counts as bound too, unless the potential's way in to it has a hump that would hinder it. A lower start behind such a hump is noted, or listed as a reaction if it binds by over 1.8 eV. Each search's energies count from the lowest, in DFT, of a few forms of the layer alone, among them any lower one that it had itself made. These reactions were searched, unless a note says otherwise: the sort that is fastest on the clean face and up to two others, at the roomiest places that the layer leaves, and the likeliest of a few sorts of attack on the inhibitor. For each, the precursor was lowered into the layer from up to 32 starts, held with its bonds half made, and annealed. The lowest structures were climbed to saddles, or scanned along those bonds. Where the top was low, the precursor was also drawn back out by stages, to look for a higher point on its way in. DFT then converged the best path's top and its products, but didn't follow the path between them. A saddle has a negative curvature in DFT along the reacting bonds, and may have soft unstable motions besides. Where none was reached, the top is a structure that springs held, without the springs' energy, which can lie above or below the true saddle. Where the way in has a top too, the values are for the one whose free energy at 500 K is estimated to be higher, and each rate takes whichever is higher by its own method and temperature. A second learned potential also annealed some of the best structures, and its structure is used where DFT found that clearly lower. A lower pose or path, or another reaction altogether, may exist.", "states": "All of these are r²SCAN+rVV10's, unless a key names another method. An atom's number is its place in the cell, and a bonded neighbour is any atom within about 1.3 times the sum of the covalent radii, which at a saddle can be a mere contact. Energies count from the surface before the step, with any arriving gas far away. Atoms' moments are Hirshfeld's. A slab's gap and edges are those of the whole thin slab at its k-points, surface states and underside included, so they aren't the material's own. The dipole is the whole cell's, and is positive where its positive end is on top. The room above a site is the mean distance to the inhibitors' nearest heavy atom from points 1.5, 3 and 4.5 Å above it, each counted up to 6 Å. Positions are those of the precursor and the atoms that hold it, with the vacuum along +z.", "rates": "Rates are by transition-state theory, from each named method's energies on r²SCAN+rVV10's structures, with a value for each temperature. The spread is the range of the methods' logarithms. rev-vdW-DF2 and optB88-vdW are close kin, so their agreement shows little. Gases are ideal, with their translation, rigid rotation, symmetry number and spin. Calculated vibrations are r²SCAN+rVV10's harmonic ones, of the whole molecule and of the surface's light atoms that it engages. A small imaginary one counts as real, and any under 50 cm⁻¹ is raised to that. Vibrations from the clean face are r²SCAN+rVV10's harmonic ones for the same sort of state without the inhibitor, so they leave out any entropy that crowding takes. Estimated vibrations come from a rule of ours, which turns a gas's rigid motions into soft vibrations and is fitted to calculated ones, so their prefactors are only typical ones. On 919 calculated states, most of them outside that fit, it misses the free energy's thermal part by 12% on average (about 13-fold in a rate at 280 °C), and by far more with bulky ligands, so it's shifted to match a like calculated state where there is one. Every site is taken to cover 0.2 nm², to match the calculated one, to ignore its neighbours and to trap each molecule that strikes it while it's empty. Desorption follows from that by detailed balance. “At once” marks a constant over kT/h, about 10¹³ s⁻¹, where this theory fails and no spread is given. A reaction's rate is how fast an unreacted site is converted for good, if that were its only reaction. A product can fall back until its by-product leaves, or until a further step uses it up, which is assumed to take a second. Only the time that a site spends unreacted is counted, so a rate can exceed that step's. The rate includes the wait for a molecule, so it can't exceed the collisions, and methods that all reach that limit may still differ on the barrier. Tunnelling, other conformers and a weakly bound molecule's free gliding are left out, so the spread isn't the whole error. These are single steps on an ideal face, and not rates of growth."}, "known_errors": ["This method's transition states missed our check against measurements: r²SCAN+rVV10 put 18 of 19, mostly of small molecules on silicon and metals, lower against the gas than experiments do, and was off by 0.38 eV on average (76% of their mean size, or 3.7 decades in a rate at 250 °C), and rev-vdW-DF2 by 0.30 eV (59%). A second check judged r²SCAN+rVV10's mean errors by pass marks that we fixed beforehand. Its measurements are mostly of small molecules, and its desorptions mostly of weakly bound ones, near 200 K. The 55 free-energy barriers to desorption from metals were 22% off, mostly too high, which passes, but is no better than guessing one value for all (rev-vdW-DF2 was 30% off, mostly too low, and misses). Without Au and Ag r²SCAN+rVV10's error is 32%, which would miss. The 31 on bare oxides and graphite were 18% off, which passes (rev-vdW-DF2 was 29% off, and misses). The 20 prefactors of desorption were 1.5 decades off, mostly too high, which only just passes, but is no better than guessing one value for all. The 16 free-energy barriers to a first reaction on metals were 26% off, mostly too low, which misses (rev-vdW-DF2 was 26% off, mostly too low, and misses). The 14 free-energy barriers to a layer's decomposition on metals were 51% off, mostly too high, which misses, and is no better than guessing one value for all (rev-vdW-DF2 was 50% off, and misses). The worst was four times too high, in a perfect layer that left its fragments no free site, and 3 more layers gave no value. The 10 chances that a precursor reacts at a collision were 4.2 decades off, too high in 8, which misses, and is no better than guessing one value for all (rev-vdW-DF2 was 4.0 decades off, too high in 8, and misses). About half of those references are our estimates from the dose that saturates a face, whereas the calculation is for its best site. The 12 chances that H₂ or CH₄ reacts at a collision with a metal were 1.6 decades off, too high in 12, which passes (rev-vdW-DF2 was 1.0 decades off, too high in 10, and passes). The 43 full layers' densities were 27% off, which misses. On metals the outcome was right for 42 of 43 molecules that react on heating, and 18 of 27 that leave whole, which misses. Another 5 of its slowest cases hadn't ended. No rate was checked for a precursor of Mo, Ru or Hf, on a native oxide, or for any precursor on a layer.", "The layer is one packing in a small periodic cell, on an ideal slab, and a missing molecule repeats in every cell. A real layer has a range of gaps, and boundaries and dirt, and can spread aside to make room. A co-reactant can also change it, as by hydrolysing a silane's remaining ligands. So these numbers don't say whether a real film grows. No barrier in a layer has been checked against a measurement.", "Forty cases on layers were searched again, from another seed and with twice the effort. In r²SCAN+rVV10, 76 bound states moved by 0.06 eV on average (5% of the binding), and three were lower by 0.2 to 0.9 eV. 126 reactions' tops moved by 0.15 eV (13% of their mean distance from the gas's level): 12 were lower by 0.2 to 1.3 eV, and 14 higher by 0.2 to 1.0. So the fastest rate at 250 °C moved over a hundredfold on 17 of 75 faces. Both searches share their potentials and their rules for sites, and can miss the same path.", "Outside the rates, energies are electronic ones, extrapolated to no smearing, with no zero-point, thermal or entropy terms and no spin–orbit coupling. They hold for this slab and coverage, and the slab's size wasn't varied for this case.", "These are calculated steps on ideal slabs, and no forecast of whether or where a film grows, even where the methods agree. A rule that we built on such steps called 22 of 50 published cases of selective deposition rightly (44%), where always saying “no selectivity” gets 25.", "The SiO₂ slab isn't in its lowest form. The values here count from the slab as it was prepared, unless they say otherwise."], "doubts": ["This is one patch of 1.5 nm² of one glass, whose sites differ from each other and from other patches'. It has strained small rings, and hollows about 5 Å deep."], "on_the_full_layer": {"the_layer_alone": {"room_above_the_roomiest_site_Å": 3.7, "gap_eV": {"r²SCAN+rVV10": 3.52, "HSE06-D3(BJ)": 4.46}, "band_edges_from_the_vacuum_eV": {"r²SCAN+rVV10": {"highest_filled": -5.94, "lowest_empty": -2.42}, "HSE06-D3(BJ)": {"highest_filled": -6.48, "lowest_empty": -2.01}}, "dipole_e_Å": 0.62}, "binding": {"value": {"quantity": "adsorption energy of the whole precursor, which is negative where it binds", "eV": {"r²SCAN+rVV10": -0.5, "HSE06-D3(BJ)": -0.48, "optB88-vdW": -0.54, "rev-vdW-DF2": -0.34}, "agreement": "The slab's 4 methods with dispersion agree on the sign, and span 0.20 eV, or 40% of r²SCAN+rVV10's value."}, "held_by": "no bond or hydrogen bond, going by distances", "shortest_distances_Å": {"its Ru to the face's O": 3.04}, "height_of_its_Ru_above_the_undisturbed_layer's_highest_heavy_atom_Å": -1.9, "bader_charge_of_the_bound_molecule_e": -0.09, "notes_on_the_results": {"doubts": ["The search met a form of the layer that lies 0.32 eV below the one that it was given, and its energies count from that."]}}, "reactions": [{"sort": "addition of the face's O–H to its oxo ligand", "equation": "O–H* + RuO₄ → O–RuO₃(OH)*", "outcome": "DFT converged a saddle, which in the learned potential leads from the whole precursor to the products. On the way in between the inhibitors, the potential found no hump that lay above both its own top of the reaction and a level 1.1 eV under the gas.", "values": [{"quantity": "energy of the saddle, from the layer and the gas apart", "eV": {"r²SCAN+rVV10": 0.98, "HSE06-D3(BJ)": 1.2, "optB88-vdW": 0.88, "rev-vdW-DF2": 1.08}, "agreement": "The slab's 4 methods with dispersion agree on the sign, and span 0.32 eV, or 33% of r²SCAN+rVV10's value."}, {"quantity": "barrier, from the bound precursor to the saddle", "eV": {"r²SCAN+rVV10": 1.49, "HSE06-D3(BJ)": 1.67, "optB88-vdW": 1.42, "rev-vdW-DF2": 1.42}, "agreement": "The slab's 4 methods with dispersion span 0.25 eV, or 17% of r²SCAN+rVV10's value."}, {"quantity": "that top less the same reaction's on the clean face, each from its own reactants apart, in its own cell and at its own best site, which needn't be the same one", "eV": {"r²SCAN+rVV10": 0.34, "HSE06-D3(BJ)": 0.39, "optB88-vdW": 0.35, "rev-vdW-DF2": 0.37}, "agreement": "The slab's 4 methods with dispersion agree on the sign, and span 0.05 eV, or 15% of r²SCAN+rVV10's value."}, {"quantity": "reaction energy with all the products on the surface, from the layer and the gas apart", "eV": {"r²SCAN+rVV10": 0.57, "HSE06-D3(BJ)": 0.76, "optB88-vdW": 0.49, "rev-vdW-DF2": 0.72}, "agreement": "The slab's 4 methods with dispersion agree on the sign, and span 0.27 eV, or 47% of r²SCAN+rVV10's value."}], "states": [{"state": "the reaction's top", "energy_eV": 0.98, "lengths_Å": {"H95–O163": 1.1, "Ru162–O94": 2.24, "O94–H95": 1.37}, "height_of_its_Ru_above_the_undisturbed_layer's_highest_heavy_atom_Å": -2.4, "bonded_neighbours_Å": {"O94": "Si74 1.62, Ru162 2.24", "H95": "O163 1.10", "Ru162": "O165 1.68, O164 1.68, O166 1.69, O163 1.82, O94 2.24", "O163": "H95 1.10, Ru162 1.82"}, "bader_charges_e": {"O94": -1.41, "H95": 0.65, "Ru162": 2.41, "O163": -0.87}, "gap_eV": {"r²SCAN+rVV10": 0.12, "HSE06-D3(BJ)": 0.71}, "dipole_e_Å": 0.5}, {"state": "the products on the surface", "energy_eV": 0.57, "lengths_Å": {"H95–O163": 0.98, "Ru162–O94": 1.97, "O94–H95": 2.05}, "height_of_its_Ru_above_the_undisturbed_layer's_highest_heavy_atom_Å": -2.6, "bonded_neighbours_Å": {"O94": "Si74 1.63, Ru162 1.97", "H95": "O163 0.98", "Ru162": "O164 1.68, O165 1.69, O166 1.70, O163 1.92, O94 1.97", "O163": "H95 0.98, Ru162 1.92"}, "bader_charges_e": {"O94": -1.3, "H95": 0.62, "Ru162": 2.44, "O163": -0.96}, "gap_eV": {"r²SCAN+rVV10": 0.41, "HSE06-D3(BJ)": 1.25}, "dipole_e_Å": 0.35}], "notes_on_the_results": {"doubts": ["The search met a form of the layer that lies 0.32 eV below the one that it was given, and its energies count from that."]}}, {"sort": "an attack across one of the inhibitor's π bonds", "equation": "[C₁₁H₁₉O₂]* + RuO₄ → [C₁₁H₁₉O₂]O₂RuO₂*", "outcome": "DFT converged a saddle, which in the learned potential leads from the whole precursor to the products. On the way in between the inhibitors, the potential found no hump that lay above both its own top of the reaction and a level 1.1 eV under the gas.", "values": [{"quantity": "energy of the saddle, from the layer and the gas apart", "eV": {"r²SCAN+rVV10": 0.12, "HSE06-D3(BJ)": 0.13, "optB88-vdW": 0.03, "rev-vdW-DF2": 0.22}, "agreement": "The slab's 4 methods with dispersion agree on the sign, and span 0.19 eV, or 158% of r²SCAN+rVV10's value."}, {"quantity": "barrier, from the bound precursor to the saddle", "eV": {"r²SCAN+rVV10": 0.62, "HSE06-D3(BJ)": 0.6, "optB88-vdW": 0.57, "rev-vdW-DF2": 0.56}, "agreement": "The slab's 4 methods with dispersion span 0.06 eV, or 10% of r²SCAN+rVV10's value."}, {"quantity": "reaction energy with all the products on the surface, from the layer and the gas apart", "eV": {"r²SCAN+rVV10": -1.26, "HSE06-D3(BJ)": -1.9, "optB88-vdW": -1.02, "rev-vdW-DF2": -0.87}, "agreement": "The slab's 4 methods with dispersion agree on the sign, and span 1.03 eV, or 82% of r²SCAN+rVV10's value."}], "states": [{"state": "the reaction's top", "energy_eV": 0.12, "lengths_Å": {"C104–O163": 2.09, "C102–O164": 2.06}, "height_of_its_Ru_above_the_undisturbed_layer's_highest_heavy_atom_Å": -1.0, "bonded_neighbours_Å": {"C102": "O103 1.33, C104 1.42, C99 1.52", "C104": "H120 1.07, C102 1.42, C105 1.47", "O163": "Ru162 1.73", "O164": "Ru162 1.73"}, "bader_charges_e": {"C102": 0.74, "C104": 0.05, "O163": -0.67, "O164": -0.66}, "gap_eV": {"r²SCAN+rVV10": 1.61, "HSE06-D3(BJ)": 2.53}, "dipole_e_Å": 0.15}, {"state": "the products on the surface", "energy_eV": -1.26, "lengths_Å": {"C104–O163": 1.44, "C102–O164": 1.45}, "height_of_its_Ru_above_the_undisturbed_layer's_highest_heavy_atom_Å": -1.3, "bonded_neighbours_Å": {"C102": "O103 1.37, O164 1.45, C104 1.54, C99 1.57", "C104": "H120 1.09, O163 1.44, C102 1.54, C105 1.54", "O163": "C104 1.44, Ru162 1.87", "O164": "C102 1.45, Ru162 1.86"}, "bader_charges_e": {"C102": 1.04, "C104": 0.46, "O163": -0.91, "O164": -0.88}, "gap_eV": {"r²SCAN+rVV10": 1.55, "HSE06-D3(BJ)": 2.51}, "dipole_e_Å": 0.34}], "positions_Å": {"the reaction's top": "C99 5.04 6.11 16.18; C102 6.50 6.01 16.62; O103 7.34 6.45 15.68; C104 6.90 5.13 17.65; C105 8.30 4.88 18.04; H120 6.17 4.41 17.96; Ru162 6.45 7.66 19.48; O163 6.46 5.93 19.54; O164 6.67 7.72 17.76; O165 4.93 8.29 19.87; O166 7.80 8.25 20.29"}, "notes_on_the_results": {"doubts": ["The search met a form of the layer that lies 0.32 eV below the one that it was given, and its energies count from that."]}}], "rates": {"celsius": [150, 250, 350], "gas_pressure_Pa": 10, "log10_collisions_with_a_site_per_second": [4.3, 4.3, 4.2], "the_whole_molecule": {"vibrations": "estimated", "entropy_of_adsorption_J_per_mol_K_at_250_C_and_1_bar": -141, "desorption": {"log10_prefactor_per_second_at_250_C": 15.4, "arrhenius_activation_energy_eV_at_250_C": {"r²SCAN+rVV10": 0.39, "optB88-vdW": 0.43, "HSE06-D3(BJ)": 0.36}, "log10_rate_constant_per_second": {"r²SCAN+rVV10": [10.7, 11.6, 12.2], "rev-vdW-DF2": [12.7, "at once", "at once"], "optB88-vdW": [10.3, 11.3, 11.9], "HSE06-D3(BJ)": [11.0, 11.9, 12.4], "spread": [2.4, null, null]}}, "log10_share_of_sites_taken_if_it_did_not_react": {"r²SCAN+rVV10": [-6.4, -7.4, -8.0], "rev-vdW-DF2": [-8.4, -9.0, -9.3], "optB88-vdW": [-6.0, -7.0, -7.7], "HSE06-D3(BJ)": [-6.7, -7.6, -8.2], "spread": [2.4, 2.0, 1.6]}}, "reactions": [{"equation": "O–H* + RuO₄ → O–RuO₃(OH)*", "note": "By r²SCAN+rVV10 at 150 °C its product mostly falls back, so its rate rests on the assumed further step, and would be higher if that is quicker.", "vibrations": "from the clean face and estimated", "over_its_transition_state_from_the_bound_molecule": {"log10_prefactor_per_second_at_250_C": 11.2, "log10_rate_constant_per_second": {"r²SCAN+rVV10": [-4.7, -1.7, 0.4], "rev-vdW-DF2": [-4.0, -1.1, 0.9], "optB88-vdW": [-4.0, -1.1, 0.9], "HSE06-D3(BJ)": [-7.0, -3.5, -1.1], "spread": [3.0, 2.4, 2.0]}}, "log10_rate_per_site_per_second_if_it_were_the_only_reaction": {"r²SCAN+rVV10": [-19.8, -18.3, -17.3], "rev-vdW-DF2": [-21.6, -19.8, -18.6], "optB88-vdW": [-18.8, -17.6, -16.7], "HSE06-D3(BJ)": [-22.1, -20.2, -18.9], "spread": [3.3, 2.6, 2.2]}}, {"equation": "[C₁₁H₁₉O₂]* + RuO₄ → [C₁₁H₁₉O₂]O₂RuO₂*, where the inhibitor's group is in square brackets", "note": "By r²SCAN+rVV10 at 350 °C its product mostly falls back, so its rate rests on the assumed further step, and would be higher if that is quicker.", "vibrations": "calculated and estimated", "over_its_transition_state_from_the_bound_molecule": {"log10_prefactor_per_second_at_250_C": 11.7, "arrhenius_activation_energy_eV_at_250_C": {"r²SCAN+rVV10": 0.6, "rev-vdW-DF2": 0.54, "optB88-vdW": 0.55, "HSE06-D3(BJ)": 0.58}, "log10_rate_constant_per_second": {"r²SCAN+rVV10": [4.5, 5.9, 6.8], "rev-vdW-DF2": [5.2, 6.5, 7.3], "optB88-vdW": [5.1, 6.4, 7.2], "HSE06-D3(BJ)": [4.8, 6.1, 7.0], "spread": [0.7, 0.6, 0.5]}}, "log10_reverse_rate_constant_per_second": {"r²SCAN+rVV10": [-3.9, -0.8, 1.4], "rev-vdW-DF2": [-0.4, 2.1, 3.7], "optB88-vdW": [0.1, 2.4, 4.0], "HSE06-D3(BJ)": [-11.6, -7.0, -3.9], "spread": [11.7, 9.4, 7.9]}, "log10_rate_of_first_reaching_its_product_per_site_per_second": {"r²SCAN+rVV10": [-1.9, -1.5, -1.2], "rev-vdW-DF2": [-3.1, -2.5, -2.0], "optB88-vdW": [-0.9, -0.7, -0.5], "HSE06-D3(BJ)": [-2.0, -1.6, -1.2], "spread": [2.2, 1.8, 1.5]}, "log10_rate_per_site_per_second_if_it_were_the_only_reaction": {"r²SCAN+rVV10": [-1.9, -1.6, -2.6], "rev-vdW-DF2": [-3.3, -4.6, -5.8], "optB88-vdW": [-1.2, -3.1, -4.5], "HSE06-D3(BJ)": [-2.0, -1.6, -1.2], "spread": [2.1, 3.0, 4.6]}}]}}, "on_the_layer_with_one_molecule_missing": {"the_layer_alone": {"room_above_the_roomiest_site_Å": 4.8, "gap_eV": {"r²SCAN+rVV10": 3.89, "HSE06-D3(BJ)": 4.8}, "band_edges_from_the_vacuum_eV": {"r²SCAN+rVV10": {"highest_filled": -6.6, "lowest_empty": -2.71}, "HSE06-D3(BJ)": {"highest_filled": -7.12, "lowest_empty": -2.31}}, "dipole_e_Å": 0.27}, "binding": {"value": {"quantity": "adsorption energy of the whole precursor, which is negative where it binds", "eV": {"r²SCAN+rVV10": -0.61, "HSE06-D3(BJ)": -0.59, "optB88-vdW": -0.65, "rev-vdW-DF2": -0.39}, "agreement": "The slab's 4 methods with dispersion agree on the sign, and span 0.26 eV, or 43% of r²SCAN+rVV10's value."}, "held_by": "hydrogen bonding of its O to the face's H", "shortest_distances_Å": {"its O to the face's H": 1.96}, "height_of_its_Ru_above_the_undisturbed_layer's_highest_heavy_atom_Å": -3.7, "bader_charge_of_the_bound_molecule_e": -0.03}, "reactions": [{"sort": "addition of the face's O–H to its oxo ligand", "equation": "O–H* + RuO₄ → O–RuO₃(OH)*", "outcome": "DFT converged a saddle, which in the learned potential leads from the whole precursor to the products. On the way in between the inhibitors, the potential found no hump that lay above both its own top of the reaction and a level 1.1 eV under the gas.", "values": [{"quantity": "energy of the saddle, from the layer and the gas apart", "eV": {"r²SCAN+rVV10": 0.66, "HSE06-D3(BJ)": 0.88, "optB88-vdW": 0.62, "rev-vdW-DF2": 0.73}, "agreement": "The slab's 4 methods with dispersion agree on the sign, and span 0.26 eV, or 39% of r²SCAN+rVV10's value."}, {"quantity": "barrier, from the bound precursor to the saddle", "eV": {"r²SCAN+rVV10": 1.27, "HSE06-D3(BJ)": 1.48, "optB88-vdW": 1.26, "rev-vdW-DF2": 1.12}, "agreement": "The slab's 4 methods with dispersion span 0.36 eV, or 28% of r²SCAN+rVV10's value."}, {"quantity": "that top less the same reaction's on the clean face, each from its own reactants apart, in its own cell and at its own best site, which needn't be the same one", "eV": {"r²SCAN+rVV10": 0.02, "HSE06-D3(BJ)": 0.08, "optB88-vdW": 0.08, "rev-vdW-DF2": 0.02}, "agreement": "The slab's 4 methods with dispersion agree on the sign, and span 0.06 eV."}, {"quantity": "reaction energy with all the products on the surface, from the layer and the gas apart", "eV": {"r²SCAN+rVV10": 0.48, "HSE06-D3(BJ)": 0.7, "optB88-vdW": 0.45, "rev-vdW-DF2": 0.61}, "agreement": "The slab's 4 methods with dispersion agree on the sign, and span 0.25 eV, or 52% of r²SCAN+rVV10's value."}], "notes": ["In HSE06-D3(BJ) the atoms' moments differ much from r²SCAN+rVV10's in the reaction's top and the products on the surface."], "states": [{"state": "the reaction's top", "energy_eV": 0.66, "lengths_Å": {"H95–O133": 1.08, "Ru132–O96": 2.2, "O94–H95": 1.38, "H97–O94": 1.07, "O96–H97": 1.35}, "height_of_its_Ru_above_the_undisturbed_layer's_highest_heavy_atom_Å": -1.1, "bonded_neighbours_Å": {"O94": "H97 1.07, Si72 1.63", "H95": "O133 1.08", "O96": "Si74 1.61, Ru132 2.20", "H97": "O94 1.07", "Ru132": "O134 1.68, O135 1.68, O136 1.69, O133 1.81, O96 2.20", "O133": "H95 1.08, Ru132 1.81"}, "bader_charges_e": {"O94": -1.48, "H95": 0.66, "O96": -1.47, "H97": 0.67, "Ru132": 2.45, "O133": -0.91}, "gap_eV": {"r²SCAN+rVV10": 0.45, "HSE06-D3(BJ)": 0.86}, "dipole_e_Å": 0.32}, {"state": "the products on the surface", "energy_eV": 0.48, "lengths_Å": {"H95–O133": 0.97, "Ru132–O96": 2.06, "O94–H95": 2.96, "H97–O94": 0.98, "O96–H97": 1.68}, "height_of_its_Ru_above_the_undisturbed_layer's_highest_heavy_atom_Å": -1.3, "bonded_neighbours_Å": {"O94": "H97 0.98, Si72 1.62", "H95": "O133 0.97", "O96": "Si74 1.63, Ru132 2.06", "H97": "O94 0.98", "Ru132": "O134 1.68, O135 1.68, O136 1.69, O133 1.89, O96 2.06", "O133": "H95 0.97, Ru132 1.89"}, "bader_charges_e": {"O94": -1.5, "H95": 0.62, "O96": -1.38, "H97": 0.65, "Ru132": 2.44, "O133": -0.93}, "gap_eV": {"r²SCAN+rVV10": 0.42, "HSE06-D3(BJ)": 0.91}, "dipole_e_Å": 0.29}]}, {"sort": "an attack across one of the inhibitor's π bonds", "equation": "[C₁₁H₁₉O₂]* + RuO₄ → [C₁₁H₁₉O₂]O₂RuO₂*", "outcome": "DFT converged a saddle. On the way in between the inhibitors, the potential found no hump that lay above both its own top of the reaction and a level 1.1 eV under the gas.", "doubts": ["Some of these results are doubtful; see the notes after them."], "values": [{"quantity": "energy of the saddle, from the layer and the gas apart", "eV": {"r²SCAN+rVV10": -0.18, "HSE06-D3(BJ)": -0.19, "optB88-vdW": -0.21, "rev-vdW-DF2": -0.08}, "agreement": "The slab's 4 methods with dispersion agree on the sign, and span 0.13 eV, or 72% of r²SCAN+rVV10's value."}, {"quantity": "barrier, from the bound precursor to the saddle", "eV": {"r²SCAN+rVV10": 0.43, "HSE06-D3(BJ)": 0.4, "optB88-vdW": 0.43, "rev-vdW-DF2": 0.31}, "agreement": "The slab's 4 methods with dispersion span 0.12 eV, or 28% of r²SCAN+rVV10's value."}, {"quantity": "reaction energy with all the products on the surface, from the layer and the gas apart", "eV": {"r²SCAN+rVV10": -1.49, "HSE06-D3(BJ)": -2.18, "optB88-vdW": -1.25, "rev-vdW-DF2": -1.15}, "agreement": "The slab's 4 methods with dispersion agree on the sign, and span 1.03 eV, or 69% of r²SCAN+rVV10's value."}], "states": [{"state": "the reaction's top", "energy_eV": -0.18, "lengths_Å": {"C104–O133": 2.05, "C106–O134": 2.01}, "height_of_its_Ru_above_the_undisturbed_layer's_highest_heavy_atom_Å": -0.5, "bonded_neighbours_Å": {"C104": "O105 1.31, C106 1.43, C101 1.52", "C106": "H122 1.08, C104 1.43, C107 1.45", "O133": "Ru132 1.74", "O134": "Ru132 1.74"}, "bader_charges_e": {"C104": 0.81, "C106": 0.06, "O133": -0.69, "O134": -0.66}, "gap_eV": {"r²SCAN+rVV10": 1.53, "HSE06-D3(BJ)": 2.47}, "dipole_e_Å": 0.16}, {"state": "the products on the surface", "energy_eV": -1.49, "lengths_Å": {"C104–O133": 1.45, "C106–O134": 1.44}, "height_of_its_Ru_above_the_undisturbed_layer's_highest_heavy_atom_Å": -0.6, "bonded_neighbours_Å": {"C104": "O105 1.37, O133 1.45, C106 1.54, C101 1.57", "C106": "H122 1.09, O134 1.44, C104 1.54, C107 1.55", "O133": "C104 1.45, Ru132 1.86", "O134": "C106 1.44, Ru132 1.87"}, "bader_charges_e": {"C104": 1.04, "C106": 0.45, "O133": -0.89, "O134": -0.91}, "gap_eV": {"r²SCAN+rVV10": 1.33, "HSE06-D3(BJ)": 2.22}, "dipole_e_Å": 0.15}], "positions_Å": {"the reaction's top": "C101 13.41 1.74 16.99; C104 12.02 1.17 16.77; O105 11.64 1.16 15.52; C106 11.46 0.25 17.72; C107 10.40 -0.65 17.31; H122 12.09 -0.05 18.54; Ru132 9.96 2.81 18.75; O133 10.86 2.79 17.26; O134 10.36 1.17 19.14; O135 10.66 3.90 19.82; O136 8.29 2.92 18.46"}, "notes_on_the_results": {"doubts": ["Its saddle wasn't followed down to the reactants and the products.", "Bonds that the equation doesn't show have changed in the products on the surface (Si71–O108 parted), and its energy includes that."]}}], "rates": {"celsius": [150, 250, 350], "gas_pressure_Pa": 10, "log10_collisions_with_a_site_per_second": [4.3, 4.3, 4.2], "the_whole_molecule": {"vibrations": "estimated", "entropy_of_adsorption_J_per_mol_K_at_250_C_and_1_bar": -141, "desorption": {"log10_prefactor_per_second_at_250_C": 15.4, "arrhenius_activation_energy_eV_at_250_C": {"r²SCAN+rVV10": 0.5, "rev-vdW-DF2": 0.27, "optB88-vdW": 0.53, "HSE06-D3(BJ)": 0.48}, "log10_rate_constant_per_second": {"r²SCAN+rVV10": [9.5, 10.6, 11.4], "rev-vdW-DF2": [12.1, 12.8, "at once"], "optB88-vdW": [9.0, 10.3, 11.1], "HSE06-D3(BJ)": [9.7, 10.8, 11.5], "spread": [3.1, 2.5, null]}}, "log10_share_of_sites_taken_if_it_did_not_react": {"r²SCAN+rVV10": [-5.2, -6.4, -7.2], "rev-vdW-DF2": [-7.8, -8.5, -9.0], "optB88-vdW": [-4.7, -6.0, -6.9], "HSE06-D3(BJ)": [-5.4, -6.5, -7.3], "spread": [3.1, 2.5, 2.1]}}, "reactions": [{"equation": "O–H* + RuO₄ → O–RuO₃(OH)*", "note": "By r²SCAN+rVV10 at 150 °C its product mostly falls back, so its rate rests on the assumed further step, and would be higher if that is quicker.", "vibrations": "from the clean face and estimated", "over_its_transition_state_from_the_bound_molecule": {"log10_prefactor_per_second_at_250_C": 11.2, "log10_rate_constant_per_second": {"r²SCAN+rVV10": [-2.2, 0.4, 2.1], "rev-vdW-DF2": [-0.3, 1.9, 3.4], "optB88-vdW": [-2.0, 0.5, 2.2], "HSE06-D3(BJ)": [-4.6, -1.6, 0.5], "spread": [4.3, 3.5, 2.9]}}, "log10_rate_per_site_per_second_if_it_were_the_only_reaction": {"r²SCAN+rVV10": [-18.8, -17.5, -16.7], "rev-vdW-DF2": [-20.3, -18.8, -17.7], "optB88-vdW": [-18.4, -17.2, -16.4], "HSE06-D3(BJ)": [-21.4, -19.6, -18.4], "spread": [3.0, 2.4, 2.0]}}, {"equation": "[C₁₁H₁₉O₂]* + RuO₄ → [C₁₁H₁₉O₂]O₂RuO₂*, where the inhibitor's group is in square brackets", "note": "By r²SCAN+rVV10 at 350 °C its product mostly falls back, so its rate rests on the assumed further step, and would be higher if that is quicker.", "vibrations": "calculated and estimated", "over_its_transition_state_from_the_bound_molecule": {"log10_prefactor_per_second_at_250_C": 11.8, "arrhenius_activation_energy_eV_at_250_C": {"r²SCAN+rVV10": 0.4, "rev-vdW-DF2": 0.28, "optB88-vdW": 0.41, "HSE06-D3(BJ)": 0.37}, "log10_rate_constant_per_second": {"r²SCAN+rVV10": [7.0, 7.9, 8.6], "rev-vdW-DF2": [8.4, 9.0, 9.5], "optB88-vdW": [6.9, 7.9, 8.5], "HSE06-D3(BJ)": [7.3, 8.2, 8.8], "spread": [1.5, 1.1, 1.0]}}, "log10_reverse_rate_constant_per_second": {"r²SCAN+rVV10": [-2.8, 0.1, 2.1], "rev-vdW-DF2": [0.0, 2.4, 4.0], "optB88-vdW": [0.4, 2.7, 4.3], "HSE06-D3(BJ)": [-11.0, -6.5, -3.4], "spread": [11.4, 9.2, 7.7]}, "log10_rate_of_first_reaching_its_product_per_site_per_second": {"r²SCAN+rVV10": [1.9, 1.6, 1.4], "rev-vdW-DF2": [0.6, 0.5, 0.5], "optB88-vdW": [2.2, 1.8, 1.6], "HSE06-D3(BJ)": [2.0, 1.7, 1.5], "spread": [1.6, 1.3, 1.1]}, "log10_rate_per_site_per_second_if_it_were_the_only_reaction": {"r²SCAN+rVV10": [1.9, 1.2, -0.7], "rev-vdW-DF2": [0.3, -1.9, -3.5], "optB88-vdW": [1.6, -0.9, -2.7], "HSE06-D3(BJ)": [2.0, 1.7, 1.5], "spread": [1.7, 3.6, 5.0]}}]}}, "run_times": ["annealing of the layer with the learned potential PET-MAD and D3(BJ), 2 runs (131 to 161 atoms): 263 to 1,210 s each on 16 vCPUs (Intel Xeon).", "search for the precursor's poses on the layer with the learned potential PET-MAD and D3(BJ), 2 runs (136 to 166 atoms): 733 to 817 s each on 16 vCPUs (AMD EPYC).", "search for the precursor's reaction in the layer with the learned potential PET-MAD and D3(BJ), 4 runs (136 to 166 atoms): 2,462 to 3,052 s each on 16 vCPUs (AMD EPYC, Intel Xeon).", "r²SCAN+rVV10 relaxation of a molecule in the DFT code, with the learned potential PET-MAD choosing the steps (5 atoms): 27 s on 8 vCPUs (AMD EPYC).", "r²SCAN+rVV10 single point of a molecule in the DFT code, with a search for lower electronic states (5 atoms): 35 s on 8 vCPUs (AMD EPYC).", "r²SCAN+rVV10 relaxation, with the learned potential PET-MAD choosing the steps, 22 runs (131 to 166 atoms): 21 to 775 s each on 16 vCPUs (AMD EPYC, Intel Xeon).", "anneals by molecular dynamics, and relaxations with a learned potential, and not DFT, 10 runs (136 to 166 atoms): 56 to 231 s each on one shared H100.", "r²SCAN+rVV10 single point, with a search for lower electronic states, 12 runs (131 to 166 atoms): 54 to 530 s each on 16 vCPUs (AMD EPYC, Intel Xeon).", "r²SCAN+rVV10 search for a saddle in the DFT code, with the learned potential PET-MAD choosing the steps, 5 runs (136 to 166 atoms): 87 to 401 s each on 16 vCPUs (AMD EPYC, Intel Xeon).", "rev-vdW-DF2 single point, with a search for lower electronic states, 2 runs (131 to 161 atoms): 93 to 148 s each on 16 vCPUs (AMD EPYC, Intel Xeon).", "optB88-vdW single point, with a search for lower electronic states, 2 runs (131 to 161 atoms): 94 to 116 s each on 16 vCPUs (AMD EPYC, Intel Xeon).", "HSE06-D3(BJ) single point, with a search for lower electronic states (161 atoms): 243 s on 16 vCPUs (AMD EPYC).", "rev-vdW-DF2 single point of a molecule in the DFT code, with a search for lower electronic states (5 atoms): 14 s on 8 vCPUs (AMD EPYC).", "optB88-vdW single point of a molecule in the DFT code, with a search for lower electronic states (5 atoms): 13 s on 8 vCPUs (AMD EPYC).", "HSE06-D3(BJ) single point of a molecule in the DFT code, with a search for lower electronic states (5 atoms): 16 s on 8 vCPUs (AMD EPYC).", "rev-vdW-DF2 single points on 5 structures in the DFT code, with a search for lower electronic states, 2 runs (136 to 166 atoms): 497 to 636 s each on 16 vCPUs (Intel Xeon).", "optB88-vdW single points on 5 structures in the DFT code, with a search for lower electronic states, 2 runs (136 to 166 atoms): 416 to 2,902 s each on 16 vCPUs (Intel Xeon).", "HSE06-D3(BJ) single points on 5 structures in the DFT code, with a search for lower electronic states, 2 runs (136 to 166 atoms): 2,575 to 4,970 s each on 16 vCPUs (Intel Xeon).", "r²SCAN+rVV10 force constants by finite differences in the DFT code, 4 runs (131 to 166 atoms): 267 to 1,828 s each on 16 vCPUs (Intel Xeon).", "r²SCAN+rVV10 force constants by finite differences in the DFT code (5 atoms): 96 s on 8 vCPUs (AMD EPYC).", "HSE06-D3(BJ) single point, with a search for lower electronic states (131 atoms): 15 s on one H100."]}